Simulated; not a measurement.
{"material": "amorphous Sb₂₉Te₆₃Se₈", "family": "selector and phase-change alloys", "design": {"base": "Te", "second": "Se", "second_percent": 8, "third": "Sb", "third_percent": 29, "fourth": null, "fourth_percent": 0}, "nominal_atomic_percent": {"Sb": 29.0, "Se": 8.0, "Te": 63.0}, "method": "One cell of this glass, which learned potentials quenched from the melt and DFT then relaxed. One cell's values scatter about the glass's. The melts were cooled under a load, which was chosen to bring six trial glasses near their measured densities. So fast a quench leaves more disorder than a real glass has, and the composition may really crystallise or unmix. VASP then calculated the cells in r²SCAN+rVV10 at one k-point, without spin. A cell counts as relaxed if no force is over 0.15 eV/Å. A learned potential proposes how the ions follow a strain or a field, and directions in which it slides are pinned. That can leave one cell's modulus a fifth too high. The moduli are Voigt's averages, an upper bound. Neighbours are counted within 0.4 Å of the sum of their covalent radii but not across four-membered rings, and their means are over the atoms. The mean bond length averages each kind of bond's median. The formation energy is from the elements' crystals and molecules, whose runs had their own cutoff and k-meshes, with no correction. The electrons' responses are plain r²SCAN's. The spectrum is of independent electrons on a finer mesh, with the empty bands raised by HSE06's shift. Tauc's line is fitted where α is 100,000 to 400,000 per cm. The index is at 1550 nm, from that spectrum alone. The index leaves out the defects' absorption, below the Tauc gap or under 0.25 eV in r²SCAN. A nearly gapless cell's index can be a fifth from the others'.", "check_against_measurements": {"summary": "Against measurements on chalcogenide films and glasses, this method's mean error, and its root-mean-square error in a change, were: density 3% low and 4% (32 cases, and 1 with no value); Young's modulus 14% low and 20% (32 cases); index 7% high and 11% (18 cases); dielectric constant κ 4% high and 24% (8 cases, and 2 with no value); Tauc gap 22% low and 29% (27 cases). Over amorphous materials of all sorts, they were 1% high and 2% for 50 bond lengths, and 1% high and 13% for 53 coordination numbers. Between like materials the Tauc gap did no better than predicting no change. There were too few cases to judge dielectric constant κ. No formation energy or thermal conductivity was compared.", "properties": {"density": {"bar": "met", "least_change_taken_as_resolved": "10%"}, "Young's modulus": {"bar": "missed, with an error in a change of 20%, against a bar of 13% and 44% for predicting no change", "least_change_taken_as_resolved": "22%"}, "refractive index": {"bar": "missed, with an error in a change of 11%, against a bar of 3.5% and 22% for predicting no change", "least_change_taken_as_resolved": "13%"}, "mean bond length": {"bar": "missed, with an error in a change of 2.7% among films, against a bar of 2% and 22% for predicting no change", "least_change_taken_as_resolved": "4%"}, "mean coordination number": {"bar": "missed, with an error in a change of 13% (15% among films), against a bar of 10% and 69% for predicting no change", "least_change_taken_as_resolved": "17%"}}, "failed": {"Tauc gap, between like materials": "an error in a change of 29%, against a bar of 9% and 24% for predicting no change"}}, "atoms_in_the_cell": {"Sb": 30, "Se": 8, "Te": 65}, "density_g_per_cm3": 5.827, "youngs_modulus_gpa": 20.164, "mean_coordination": 2.68, "mean_bond_length_angstrom": 2.904, "formation_energy_ev_per_atom": -0.0, "bulk_modulus_gpa": 19.548, "shear_modulus_gpa": 7.591, "failures": [], "structure_from_the_learned_potential": {"cubic_cell_side_angstrom": 15.15, "positions_angstrom": {"Sb": [[1.89, 14.406, 10.201], [1.634, 3.385, 5.002], [7.19, 0.799, 7.385], [12.969, 6.446, 4.182], [10.849, 9.884, 14.081], [5.544, 11.479, 0.61], [5.157, 4.029, 13.493], [2.636, 11.015, 12.649], [4.338, 7.181, 11.333], [8.911, 3.805, 4.689], [11.151, 6.958, 11.702], [4.43, 14.841, 13.43], [7.611, 7.79, 14.586], [12.852, 14.26, 13.52], [15.019, 7.699, 12.474], [4.813, 10.987, 4.843], [13.148, 2.677, 3.683], [8.352, 12.205, 6.373], [10.208, 0.064, 4.331], [14.856, 10.986, 9.585], [11.923, 5.485, 7.972], [13.587, 11.876, 6.09], [2.432, 0.418, 2.433], [6.83, 7.937, 2.959], [4.607, 4.2, 2.593], [2.919, 7.483, 15.117], [3.8, 10.768, 8.727], [12.452, 3.335, 11.971], [7.724, 3.31, 10.484], [11.271, 10.303, 8.579]], "Se": [[5.332, 5.776, 0.622], [6.525, 5.83, 12.126], [14.13, 4.467, 5.564], [12.71, 12.594, 8.632], [11.097, 2.42, 5.427], [7.398, 2.706, 14.081], [9.352, 3.621, 2.046], [12.363, 4.74, 2.322]], "Te": [[7.141, 2.242, 1.453], [7.084, 13.786, 14.675], [13.646, 6.464, 14.634], [14.094, 10.209, 3.356], [10.905, 3.061, 9.12], [7.442, 1.099, 4.474], [10.986, 10.68, 5.732], [5.99, 7.353, 7.59], [4.376, 5.275, 8.84], [9.891, 7.013, 9.17], [0.921, 3.635, 9.425], [2.051, 1.281, 12.415], [4.442, 12.941, 10.841], [1.212, 11.465, 2.309], [10.478, 12.296, 12.623], [10.755, 1.015, 13.304], [7.4, 9.351, 5.376], [3.906, 1.481, 4.586], [8.747, 11.366, 9.125], [12.854, 9.738, 11.929], [0.287, 12.696, 11.889], [4.181, 1.588, 0.474], [10.376, 6.338, 5.471], [8.164, 10.188, 0.906], [10.516, 0.049, 10.644], [4.972, 9.212, 13.43], [8.891, 8.802, 12.248], [0.069, 0.645, 14.343], [0.848, 9.553, 14.525], [2.69, 5.992, 3.872], [14.334, 0.998, 10.376], [10.091, 4.656, 12.99], [2.529, 1.77, 8.083], [1.414, 12.391, 7.8], [10.256, 6.951, 0.503], [3.378, 8.693, 6.492], [5.032, 2.321, 10.913], [11.143, 1.267, 1.635], [7.724, 0.483, 10.672], [4.308, 9.115, 2.43], [2.413, 12.789, 4.374], [8.744, 12.66, 3.169], [2.264, 5.663, 12.938], [9.74, 14.647, 7.263], [11.761, 11.173, 1.795], [14.253, 3.682, 14.257], [6.203, 5.509, 4.573], [0.893, 2.841, 2.298], [12.982, 14.211, 1.215], [7.699, 12.374, 12.388], [13.701, 5.598, 10.519], [7.403, 3.609, 7.633], [10.813, 8.591, 2.703], [2.9, 13.027, 14.979], [2.009, 9.131, 10.376], [6.175, 9.028, 9.783], [5.463, 12.882, 6.989], [1.827, 5.938, 8.025], [5.968, 13.118, 3.03], [13.17, 1.483, 7.928], [0.769, 6.38, 1.81], [13.297, 14.324, 4.71], [0.476, 0.66, 6.369], [14.12, 8.591, 7.466], [0.695, 8.703, 5.355]]}}, "structure_relaxed_by_dft": {"cubic_cell_side_angstrom": 15.304, "positions_angstrom": {"Sb": [[1.887, 14.575, 10.267], [1.583, 3.472, 5.012], [7.139, 0.723, 7.295], [13.2, 6.339, 4.213], [10.961, 10.022, 14.227], [5.621, 11.55, 0.693], [5.264, 4.171, 13.644], [2.715, 11.179, 12.837], [4.326, 7.401, 11.475], [9.052, 3.711, 4.756], [11.269, 7.11, 11.666], [4.439, 15.013, 13.523], [7.668, 7.804, 14.642], [13.154, 14.553, 13.594], [15.264, 7.861, 12.679], [4.842, 11.027, 4.936], [13.247, 2.538, 3.599], [8.359, 12.205, 6.563], [10.305, 15.233, 4.402], [14.897, 11.092, 9.785], [12.08, 5.614, 8.007], [13.645, 11.956, 6.251], [2.57, 0.484, 2.442], [6.794, 7.904, 3.019], [4.643, 4.237, 2.619], [2.98, 7.632, 0.064], [3.776, 10.88, 8.825], [12.715, 3.524, 11.915], [7.92, 3.367, 10.446], [11.329, 10.331, 8.711]], "Se": [[5.308, 5.94, 0.708], [6.526, 6.0, 12.214], [14.228, 4.39, 5.641], [12.759, 12.647, 8.784], [11.257, 2.31, 5.452], [7.61, 3.224, 14.365], [9.463, 3.59, 2.097], [12.511, 4.683, 2.339]], "Te": [[7.154, 2.411, 1.474], [7.082, 13.87, 14.864], [13.747, 6.618, 14.765], [14.208, 10.383, 3.462], [11.065, 3.168, 9.067], [7.538, 1.045, 4.432], [11.039, 10.737, 5.86], [5.929, 7.326, 7.638], [4.26, 5.396, 9.004], [9.931, 7.096, 9.15], [0.883, 3.633, 9.41], [2.089, 1.348, 12.487], [4.467, 12.994, 11.011], [1.165, 11.681, 2.372], [10.612, 12.519, 12.894], [11.05, 1.14, 13.212], [7.474, 9.323, 5.443], [3.952, 1.607, 4.621], [8.869, 11.458, 9.391], [13.016, 9.825, 12.149], [0.387, 12.819, 12.097], [4.201, 1.673, 0.393], [10.607, 6.282, 5.488], [8.193, 10.183, 0.883], [10.716, 0.03, 10.676], [5.154, 9.384, 13.596], [8.999, 8.885, 12.375], [0.148, 0.749, 14.474], [0.888, 9.722, 14.75], [2.663, 6.033, 3.968], [14.493, 0.841, 10.42], [10.334, 4.726, 12.945], [2.466, 1.715, 8.095], [1.272, 12.51, 7.969], [10.431, 7.021, 0.576], [3.263, 8.772, 6.606], [5.261, 2.412, 11.158], [11.301, 1.231, 1.657], [7.921, 0.543, 10.771], [4.297, 9.189, 2.566], [2.485, 12.867, 4.458], [8.796, 12.611, 3.435], [2.315, 5.867, 13.116], [9.714, 14.714, 7.308], [11.974, 11.26, 1.77], [14.292, 3.895, 14.347], [6.245, 5.496, 4.648], [0.956, 2.855, 2.259], [13.19, 14.396, 1.149], [7.858, 12.591, 12.539], [13.938, 5.869, 10.614], [7.416, 3.533, 7.632], [10.926, 8.677, 2.71], [2.958, 13.148, 15.098], [1.975, 9.261, 10.513], [6.159, 9.182, 9.732], [5.526, 13.048, 7.025], [1.745, 5.89, 7.932], [6.077, 13.132, 3.162], [13.345, 1.21, 7.947], [0.846, 6.489, 1.848], [13.356, 14.384, 4.759], [0.362, 0.535, 6.357], [14.209, 8.824, 7.671], [0.6, 8.717, 5.5]]}}, "run_times": ["melt and quench on a learned NEP in LAMMPS, and an anneal on PET-MAD-S 1.6, 6 runs (97 to 103 atoms): 1,149 to 1,503 s each on 4 vCPUs (AMD EPYC).", "r²SCAN+rVV10 relaxation in VASP, 5 runs (97 to 103 atoms): 960 to 1,348 s each on 16 vCPUs (AMD EPYC, Intel Xeon).", "a step, with no result, 3 runs: 116 to 166 s each on 16 vCPUs (AMD EPYC).", "r²SCAN+rVV10 elastic constants in VASP, 5 runs (97 to 103 atoms): 872 to 1,907 s each on 16 vCPUs (AMD EPYC, Intel Xeon).", "HSE06 levels in VASP, 3 runs (97 to 103 atoms): 183 to 356 s each on 16 vCPUs (AMD EPYC, Intel Xeon).", "r²SCAN optical spectrum in VASP, 3 runs (97 to 103 atoms): 843 to 918 s each on 16 vCPUs (AMD EPYC)."]}